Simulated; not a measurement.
{"formula": "BaRh2P2", "space_group": "I4/mmm", "property": "Bader charges", "method": {"name": "r²SCAN, with Bader's analysis of the density", "program": "our DFT code", "known_error": "In our tests on over 100 crystals, our DFT code's and VASP's mean charges of an element differed by 0.01 e in the median, and by about 0.3 e at most, in perchlorates, where our DFT code's match a calculation with all the electrons."}, "notes": ["A Bader charge is not an oxidation state: in a salt it's usually smaller, and in an alloy it also counts how the atoms share the space.", "Our own script averages the atoms' charges, and gives any maximum of the density on a bond between two like atoms of a non-metal or metalloid to those atoms.", "Electrons between the atoms, as in an electride, count as an atom's unless the density has a maximum there."], "values": {"mean_charges_e": {"Ba": 1.3, "Rh": -0.18, "P": -0.47}, "mean_basin_volumes_Å3": {"Ba": 25.7, "Rh": 16.9, "P": 19.8}}, "structure": {"cell": {"a": 3.937, "c": 12.796}, "sites": [["Ba", "2a", 0, 0, 0], ["Rh", "4d", 0, 0.5, 0.25], ["P", "4e", 0, 0, 0.3496]], "relaxed_in": "r²SCAN", "starting_structure": "a calculated one from the Materials Project"}, "ground_state": {"method": "r²SCAN", "program": "our DFT code", "energy_above_hull_meV_per_atom": 0, "magnetic_order": "none"}, "run_times": {"this_property": ["Our DFT code, r²SCAN single point with Bader charges (5 atoms, 972 k-points): 13 s on 4 vCPUs (Intel Xeon)."]}}